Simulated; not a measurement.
{"conductor": "Mo (bcc)", "grain_boundary": "asymmetric 52.2° boundary (3 -4 0)/(2 -11 10) (Σ75)", "guest": "C", "series": ["One C atom in each repeat of the asymmetric 52.2° boundary (3 -4 0)/(2 -11 10) (Σ75) of Mo (bcc)"], "method_of_the_energies": "Plane-wave PAW DFT in our DFT code, at 0 K, without vibrations or spin–orbit coupling. The periodic cell has 296 atoms, and two boundaries about 16 Å apart, which an inversion makes alike. r²SCAN relaxed its atoms (to 0.015 eV/Å, on a coarser mesh, and without the program's test for saddles) and its third vector. The energies are single points on a mesh of 14 k-points in the whole zone, in a single layer along the normal, with a Gaussian smearing of 0.15 eV extrapolated to none, and with the search for lower electronic states on. Those in PBEsol and RPBE are on r²SCAN's structures, scaled evenly to each method's own bulk volume. The plane waves fade out smoothly around 540 eV in r²SCAN, 510 eV in PBEsol and 510 eV in RPBE. The segregation energy is the cost of moving the guest to the boundary from the perfect crystal, so a negative one favours the boundary. In the perfect crystal the guest has the lowest of 2 forms that r²SCAN relaxed, in holes that a learned potential proposed or in an atom's place. That cell is fixed, and has 144 sites and 64 k-points. Any of the host's atoms that are gained or lost count at the bulk's energy. The clean boundary has the same cutoffs and k-points.", "method_of_the_resistance": "Landauer transmission at zero bias between two semi-infinite perfect crystals, from plane-wave PAW DFT in our DFT code, in r²SCAN, PBEsol and LAK (the meta-GGA of Lebeda, Aschebrock and Kümmel), all on one structure. The junction's potential comes from a slab of 437 atoms, with about 15 Å or more of each crystal, k-points that span 38 Å or more, a Gaussian smearing of 0.1 eV and no search for lower electronic states. Each crystal's potential comes from a bulk run of its own. The plane waves fade out smoothly around 540 eV in r²SCAN, 510 eV in PBEsol and 570 eV in LAK. The conductance per area, G, is averaged over the electrons' energies at 300 K, with the atoms at rest, and is summed over 32 inequivalent k-points in r²SCAN, on a fixed mesh of 10×6. With G₁ and G₂ the perfect crystals' ballistic conductances, the specific resistance is 1/G − (1/G₁ + 1/G₂)/2, a formula that takes the arriving electrons' directions to be randomised. 1 fΩ m² is 10⁻¹⁵ Ω m². The junction is one boundary of the periodic cell, cut midway to the next on each side, and not relaxed again. The program's second, refined self-consistent run was left out.", "structure_found_by": "The clean boundary is the lowest that r²SCAN relaxed after a search on learned potentials. The learned potential PET-MAD relaxed one C atom in each of 250 of the boundary's holes, which gave 140 unlike sites that lie within 4 Å of its plane and beside a disturbed atom. This series takes that potential's three lowest, and others spread evenly over its ranks. This one was number 118 from the lowest, and r²SCAN relaxed it, with no annealing. The guests repeat with the cell.", "tests": "For three lone O and C atoms at such boundaries in Ru and Cu, finer meshes at the boundary changed the segregation energy by at most 0.025 eV (2.5%). A finer sum over k-points, with 15 Å of each crystal in place of 11, changed the added resistance by at most 3% of itself. Thicker grains weren't tested with a guest. Without one, grains about 1.7 times as thick changed the resistance by 7% in MoSi2, by 4% in Cu and by under 2% in seven other conductors. On 15 ordered grain boundaries in 11 conductors, 25 Å of each crystal in the slab changed the resistance by at most 0.5%. As a second code, SIESTA with TBtrans repeated 21 of our smaller general boundaries and faults in PBEsol, on the same structures and by the same formula. Of those, 9 had guests, and all were drawn at random. Our DFT code's whole resistance differed from SIESTA's by a median 0.9%, and by at most 19%.", "lab_check": "We found no usable measurement of what a known amount of an impurity adds to a boundary's resistance. On elemental metals' clean boundaries this method missed its lab check, as in earlier studies, since real polycrystals resisted up to several times as much. These energies haven't been compared with measurements.", "geometry": {"chosen": "At random, from the boundaries with unlike planes on the two sides that fit a small periodic cell, are turned by over 15° and lie over 10° from a symmetric one, leaving out those near Σ3 to Σ11. It stands for a general boundary, but isn't a draw from a real film's.", "lower grain": {"plane": "(3 -4 0)", "along_x": "[0 0 -1]"}, "upper grain": {"plane": "(2 -11 10)", "along_x": "[-1 -2 -2]"}, "disorientation_deg": 52.2, "that_smallest_equivalent_rotation's_axis_from_the_boundary's_normal_deg": 90, "sigma": 75, "largest_strain_of_either_grain_in_the_plane_percent": 0.0, "r²SCAN_lattice_constants_A": [3.151, 3.151, 3.151]}, "guests_per_nm2": 0.67, "segregation_energy_eV": {"r²SCAN": -0.23, "PBEsol": -0.21, "RPBE": -0.2}, "resistance": {"r²SCAN": {"specific_resistance_fOhm_m2": 0.968, "conductance_per_fOhm_m2": 0.5503, "perfect_crystal's_ballistic_conductance_per_fOhm_m2": {"lower grain": 1.19, "upper grain": 1.17}, "percent_of_channels_reflected": {"lower grain": 53.6, "upper grain": 52.9}, "percent_that_must_reflect_for_want_of_a_channel_at_the_same_wavevector_of_this_cell": {"lower grain": 6.0, "upper grain": 4.0}, "change_in_the_resistance_on_every_other_k_point_percent": 0.0}, "PBEsol": {"specific_resistance_fOhm_m2": 0.933, "conductance_per_fOhm_m2": 0.5695, "perfect_crystal's_ballistic_conductance_per_fOhm_m2": {"lower grain": 1.22, "upper grain": 1.21}, "percent_of_channels_reflected": {"lower grain": 53.5, "upper grain": 52.8}, "percent_that_must_reflect_for_want_of_a_channel_at_the_same_wavevector_of_this_cell": {"lower grain": 5.0, "upper grain": 4.0}, "change_in_the_resistance_on_every_other_k_point_percent": 0.2}, "LAK": {"specific_resistance_fOhm_m2": 1.02, "conductance_per_fOhm_m2": 0.5271, "perfect_crystal's_ballistic_conductance_per_fOhm_m2": {"lower grain": 1.15, "upper grain": 1.13}, "percent_of_channels_reflected": {"lower grain": 54.0, "upper grain": 53.2}, "percent_that_must_reflect_for_want_of_a_channel_at_the_same_wavevector_of_this_cell": {"lower grain": 6.0, "upper grain": 4.0}, "change_in_the_resistance_on_every_other_k_point_percent": 0.4}}, "its_range_across_methods_as_percent_of_their_mean": 8.6, "resistivity_that_one_such_boundary_across_a_line_every_10_nm_would_add_uOhm_cm": {"r²SCAN": 9.68, "PBEsol": 9.33, "LAK": 10.2}, "the_clean_boundary": {"r²SCAN_energy_J_m2": 2.03, "specific_resistance_fOhm_m2": {"r²SCAN": 0.945, "PBEsol": 0.906, "LAK": 0.999}}, "added_resistance": {"fOhm_m2": {"r²SCAN": 0.023, "PBEsol": 0.027, "LAK": 0.018}, "as_percent_of_the_clean": {"r²SCAN": 2.5, "PBEsol": 3.0, "LAK": 1.8}, "agreement": "Every method has the resistance rise.", "fOhm_m2_on_every_other_k_point": {"r²SCAN": 0.026, "PBEsol": 0.029, "LAK": 0.025}}, "the_boundary": {"about": "In r²SCAN, against the perfect crystal with as many atoms. An atom is disturbed if its dozen or so nearest neighbours lie, as a root mean square, over 0.27 Å from their places on either side. Those counts, the distances and the holes are of the host's atoms alone. A guest's neighbours reach to 1.25 times its shortest bond to another element, allowing for the atoms' sizes.", "guests": [{"height_over_the_boundary's_plane_A": -1.1, "neighbours_A": [["Mo", 1.94], ["Mo", 1.97], ["Mo", 2.08], ["Mo", 2.15], ["Mo", 2.23], ["Mo", 2.26]], "Voronoi_volume_A3": 9.4, "Bader_charge_e": -1.54}], "the_guest_in_the_bulk": {"sort": "an added atom", "neighbours_A": [["Mo", 1.95], ["Mo", 1.95], ["Mo", 2.18], ["Mo", 2.18], ["Mo", 2.18], ["Mo", 2.18]], "Voronoi_volume_A3": 9.2, "Bader_charge_e": -1.56}, "farthest_that_a_host_atom_moved_A": 0.45, "with_the_guests": {"repeat's_area_A2": 148.9, "excess_volume_A3_per_A2": 0.27, "disturbed_atoms_per_nm2": 31.6, "thickness_of_their_layer_A": 5.3, "change_in_pairs_within_3.8_A_per_nm2": {"Mo–Mo": -6.7}, "shortest_distances_A": {"Mo–Mo": {"here": 2.38, "in_the_bulk": 2.73}}, "roomiest_hole's_distance_to_its_atoms_A": {"here": 2.23, "in_the_bulk": 1.76}}, "clean": {"repeat's_area_A2": 148.9, "excess_volume_A3_per_A2": 0.23, "disturbed_atoms_per_nm2": 31.6, "thickness_of_their_layer_A": 5.2, "change_in_pairs_within_3.8_A_per_nm2": {"Mo–Mo": -7.4}, "shortest_distances_A": {"Mo–Mo": {"here": 2.39, "in_the_bulk": 2.73}}, "roomiest_hole's_distance_to_its_atoms_A": {"here": 2.23, "in_the_bulk": 1.76}}}, "structure": {"repeat_in_the_plane_A": [[9.4523, 0.0, 0.0], [-3.1508, 15.7539, 0.0]], "lower_crystal": {"fills_the_heights_below_A": -0.158, "vectors_A": [[-3.1508, 0.0, 0.0], [0.0, -15.7539, 0.0], [1.5754, -2.2055, 0.3151]], "atoms_A": [["Mo", 4.726, 7.877, 0.0]]}, "atoms_between_A": [["Mo", 1.569, 7.873, -0.001], ["Mo", -1.575, 7.877, 0.0], ["Mo", 4.732, 7.881, 0.001], ["Mo", 6.329, 5.667, 0.306], ["Mo", 3.176, 5.665, 0.308], ["Mo", 0.024, 5.668, 0.31], ["Mo", 1.609, 3.46, 0.613], ["Mo", 7.911, 3.469, 0.619], ["Mo", 4.761, 3.456, 0.621], ["Mo", 0.011, 1.251, 0.932], ["Mo", 6.312, 1.255, 0.933], ["Mo", 3.168, 1.246, 0.934], ["Mo", 4.704, 14.813, 1.272], ["Mo", -1.593, 14.8, 1.274], ["Mo", 1.554, 14.811, 1.282], ["Mo", 6.26, 12.616, 1.595], ["Mo", 3.106, 12.623, 1.596], ["Mo", -0.044, 12.618, 1.598], ["Mo", 1.534, 10.422, 1.882], ["Mo", 4.689, 10.421, 1.892], ["Mo", -1.62, 10.395, 1.904], ["Mo", 3.157, 8.182, 2.18], ["Mo", -0.008, 8.18, 2.191], ["Mo", 6.291, 8.175, 2.203], ["Mo", 1.616, 5.965, 2.526], ["Mo", 4.762, 5.98, 2.527], ["Mo", 7.913, 5.996, 2.543], ["Mo", 3.209, 3.797, 2.803], ["Mo", 0.055, 3.797, 2.811], ["Mo", 6.361, 3.81, 2.814], ["Mo", 1.613, 1.559, 3.092], ["Mo", 4.765, 1.561, 3.114], ["Mo", 7.905, 1.557, 3.118], ["Mo", 6.254, 15.108, 3.493], ["Mo", 3.094, 15.114, 3.526], ["Mo", -0.048, 15.096, 3.528], ["Mo", 4.645, 12.974, 3.809], ["Mo", -1.657, 12.926, 3.819], ["Mo", 1.49, 12.98, 3.832], ["Mo", -0.065, 10.739, 4.064], ["Mo", 6.198, 10.734, 4.081], ["Mo", 3.08, 10.743, 4.082], ["Mo", 1.657, 8.474, 4.268], ["Mo", 4.676, 8.487, 4.359], ["Mo", -1.622, 8.469, 4.409], ["Mo", 3.219, 6.274, 4.793], ["Mo", 6.359, 6.265, 4.801], ["Mo", 0.096, 6.232, 4.817], ["Mo", 4.849, 4.108, 5.011], ["Mo", 8.014, 4.113, 5.029], ["Mo", 1.712, 4.091, 5.031], ["Mo", 0.131, 1.878, 5.172], ["Mo", 3.27, 1.876, 5.178], ["Mo", 6.408, 1.897, 5.2], ["Mo", -1.741, 15.393, 5.744], ["Mo", 4.517, 15.378, 5.853], ["Mo", 1.38, 15.393, 6.025], ["Mo", 6.097, 13.298, 6.091], ["Mo", 2.909, 13.26, 6.115], ["Mo", -0.245, 13.256, 6.161], ["Mo", 1.415, 11.064, 6.202], ["Mo", -1.758, 10.969, 6.21], ["Mo", 4.536, 11.137, 6.217], ["Mo", 0.299, 8.704, 6.29], ["C", -1.655, 8.734, 6.538], ["Mo", 5.855, 8.695, 6.617], ["Mo", 3.174, 8.746, 6.684], ["Mo", 4.894, 6.4, 7.195], ["Mo", 8.111, 6.638, 7.221], ["Mo", 8.205, 1.892, 7.227], ["Mo", 3.442, 4.228, 7.242], ["Mo", 0.274, 4.172, 7.268], ["Mo", 1.969, 1.896, 7.271], ["Mo", 6.667, 4.399, 7.292], ["Mo", 1.804, 6.338, 7.297], ["Mo", 5.14, 2.168, 7.335], ["Mo", -1.534, 9.517, 8.459], ["Mo", 2.678, 11.122, 8.471], ["Mo", 1.207, 8.88, 8.483], ["Mo", 4.237, 13.297, 8.5], ["Mo", 6.851, 12.461, 8.502], ["Mo", -0.008, 11.741, 8.52], ["Mo", 5.245, 10.313, 8.536], ["Mo", 1.524, 13.98, 8.601], ["Mo", -1.114, 14.742, 8.618], ["Mo", 5.719, 15.457, 8.743], ["Mo", 6.193, 0.36, 8.98], ["Mo", 3.488, 1.1, 9.234], ["Mo", 0.729, 1.975, 9.426], ["Mo", 7.588, 2.762, 9.464], ["Mo", 4.967, 3.444, 9.576], ["Mo", 2.304, 4.151, 9.581], ["Mo", -0.312, 4.975, 9.648], ["Mo", 6.528, 5.665, 9.728], ["Mo", 3.947, 6.348, 9.748], ["Mo", 1.397, 7.008, 10.15], ["Mo", -1.177, 7.777, 10.215], ["Mo", 5.646, 8.485, 10.231], ["Mo", 3.111, 9.29, 10.454], ["Mo", 0.457, 10.084, 10.629], ["Mo", -2.161, 10.797, 10.677], ["Mo", 4.672, 11.544, 10.722], ["Mo", 2.04, 12.289, 10.779], ["Mo", -0.613, 13.006, 10.825], ["Mo", 6.218, 13.747, 10.886], ["Mo", 3.583, 14.466, 10.99], ["Mo", 0.923, 15.16, 11.123], ["Mo", 1.418, 0.141, 11.258], ["Mo", 8.211, 0.874, 11.367], ["Mo", 5.584, 1.608, 11.483], ["Mo", 2.94, 2.339, 11.618], ["Mo", 0.303, 3.101, 11.733], ["Mo", 7.131, 3.836, 11.809], ["Mo", 4.498, 4.574, 11.888], ["Mo", 1.895, 5.281, 12.02], ["Mo", -0.738, 6.02, 12.149], ["Mo", 6.112, 6.756, 12.209], ["Mo", 3.52, 7.499, 12.349], ["Mo", 0.907, 8.238, 12.508], ["Mo", -1.721, 8.98, 12.592], ["Mo", 5.147, 9.717, 12.697], ["Mo", 2.545, 10.469, 12.804], ["Mo", -0.093, 11.223, 12.909], ["Mo", 6.727, 11.961, 12.986], ["Mo", 4.102, 12.685, 13.071], ["Mo", 1.463, 13.412, 13.164], ["Mo", -1.177, 14.148, 13.263], ["Mo", 5.636, 14.871, 13.363], ["Mo", 2.996, 15.595, 13.472], ["Mo", 3.513, 0.576, 13.585], ["Mo", 0.865, 1.303, 13.693], ["Mo", 7.681, 2.036, 13.8], ["Mo", 5.057, 2.775, 13.904], ["Mo", 2.435, 3.509, 14.013], ["Mo", -0.199, 4.246, 14.119], ["Mo", 6.626, 4.982, 14.222], ["Mo", 4.022, 5.72, 14.323], ["Mo", 1.408, 6.453, 14.448], ["Mo", -1.216, 7.191, 14.555], ["Mo", 5.626, 7.934, 14.66], ["Mo", 3.024, 8.676, 14.776], ["Mo", 0.402, 9.417, 14.884], ["Mo", 7.228, 10.156, 14.991], ["Mo", 4.612, 10.895, 15.091], ["Mo", 1.991, 11.632, 15.196], ["Mo", -0.64, 12.366, 15.295], ["Mo", 6.18, 13.098, 15.397], ["Mo", 3.546, 13.829, 15.492], ["Mo", 0.911, 14.558, 15.598], ["Mo", -1.727, 15.286, 15.704]], "upper_crystal": {"fills_the_heights_above_A": 15.757, "vectors_A": [[-9.4523, 0.0, 0.0], [3.1508, -15.7539, 0.0], [-2.6256, 0.7352, 0.105]], "atoms_A": [["Mo", 1.423, -0.467, 15.704]]}}, "run_times": ["relaxations of the guest in the boundary's holes, on the learned potential PET-MAD (296 atoms): 658 s on 32 vCPUs (AMD EPYC).", "r²SCAN relaxation of the boundary with its guest, in our DFT code (296 atoms): 34 s on one H200.", "r²SCAN single points of the grains' perfect crystals, in our DFT code, 2 runs (1 atoms): 7 to 11 s each on one H200.", "r²SCAN relaxation of the clean boundary, in our DFT code (294 atoms): 13 s on one H200.", "relaxations of the guest in the perfect crystal's holes, on the learned potential PET-MAD (145 atoms): 44 s on 32 vCPUs (AMD EPYC).", "r²SCAN relaxation of the guest in the perfect crystal, in our DFT code, 2 runs (144 to 145 atoms): 14 to 24 s each on one H200.", "r²SCAN single point of the perfect supercell, in our DFT code, 2 runs (144 atoms): 8 to 79 s each on one H200.", "r²SCAN single point of the guest in the perfect crystal, in our DFT code (145 atoms): 89 s on one H200.", "PBEsol relaxation of the bulk, in our DFT code (1 atoms): 7 s on 16 vCPUs (AMD EPYC).", "PBEsol single point of the guest in the perfect crystal, in our DFT code (145 atoms): 55 s on one H200.", "PBEsol single point of the perfect supercell, in our DFT code (144 atoms): 38 s on one H200.", "RPBE relaxation of the bulk, in our DFT code (1 atoms): 9 s on 16 vCPUs (AMD EPYC).", "RPBE single point of the guest in the perfect crystal, in our DFT code (145 atoms): 60 s on one H100.", "RPBE single point of the perfect supercell, in our DFT code (144 atoms): 38 s on one H200.", "r²SCAN single point of the bicrystal with its guests, in our DFT code (296 atoms): 157 s on one H200.", "PBEsol single point of the bicrystal with its guests, in our DFT code (296 atoms): 87 s on one H200.", "PBEsol single points of the grains' perfect crystals, in our DFT code (1 atoms): 12 s on one H200.", "RPBE single point of the bicrystal with its guests, in our DFT code (296 atoms): 100 s on one H200.", "RPBE single points of the grains' perfect crystals, in our DFT code (1 atoms): 12 s on one H200.", "r²SCAN single point of the bicrystal, in our DFT code (294 atoms): 154 s on one H200.", "PBEsol single point of the bicrystal, in our DFT code (294 atoms): 83 s on one H200.", "RPBE single point of the bicrystal, in our DFT code (294 atoms): 97 s on one H100.", "r²SCAN transmission in our DFT code, 2 runs (436 to 437 atoms): 512 to 521 s each on one H200.", "PBEsol transmission in our DFT code, 2 runs (436 to 437 atoms): 451 to 1,450 s each on one H200.", "LAK transmission in our DFT code (437 atoms): 1,059 s on one H100.", "LAK transmission in our DFT code (436 atoms): 591 s on one H200.", "r²SCAN relaxation of the boundary with its guests taken out again, in our DFT code (294 atoms): 27 s on one H200."]}